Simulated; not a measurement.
{"formula": "Ca3Ag4Sn4", "space_group": "Immm", "property": "Mössbauer parameters", "of": {"nucleus": "119Sn"}, "method": {"name": "r²SCAN", "program": "dft", "known_error": "In our tests its isomer shifts missed 27 measured ones by 0.12 mm/s on average, and its splittings were typically a quarter off, and too large for tin(II)."}, "notes": ["The parameters are for atoms at rest. Velocities are for the γ ray of 23.87 keV. The splitting has the sign of eQVzz, for the excited level's tabulated quadrupole moment Q of −132 mb (Stone, IAEA, INDC(NDS)-0833, 2021). A site's number counts its element's sites in the structure's order.", "The isomer shift is against CaSnO₃ or SnO₂, from the density at the nucleus by a straight line that is fitted to the measured shifts of 27 sites. How well it ranks similar crystals hasn't been tested.", "Spin–orbit coupling is left out, which can move the gradients at and beside Sn. In our tests it moved some heavy elements' by next to nothing, and Bi's in Bi₂Se₃ by over half.", "The remaining notes are on the crystal's structure and ground state.", "r²SCAN puts grey tin, the reference for Sn, about 0.1 eV per atom too far below white tin, the metal (against the real difference in Mehl et al., arXiv:2010.07168). So a metal's formation energy can be about 0.1 eV too high for each Sn atom, as our fit to measured intermetallics also finds, with a wide scatter. That changes its energy above the hull only where elemental Sn is a competing phase."], "structure": {"cell": {"a": 3.749, "b": 4.806, "c": 29.499}, "sites": [["Ca", "2a", 0, 0, 0], ["Ca", "4j", 0.5, 0, 0.3558], ["Ag", "4i", 0, 0, 0.2615], ["Ag", "4j", 0.5, 0, 0.094], ["Sn", "4i", 0, 0, 0.4506], ["Sn", "4j", 0.5, 0, 0.1872]], "relaxed_in": "r²SCAN", "starting_structure": "a calculated one from the Alexandria database"}, "values": {"sites": {"Sn1": {"isomer_shift_mm_per_s": 1.97, "quadrupole_splitting_mm_per_s": 1.37, "Vzz_1e21_V_per_m2": -16.1, "asymmetry": 0.42, "Vzz_axis": "along b"}, "Sn2": {"isomer_shift_mm_per_s": 1.92, "quadrupole_splitting_mm_per_s": -1.28, "Vzz_1e21_V_per_m2": 15.4, "asymmetry": 0.06, "Vzz_axis": "along a"}}, "mean_isomer_shift_mm_per_s": 1.94}, "ground_state": {"method": "r²SCAN", "program": "dft", "energy_above_hull_meV_per_atom": 37, "magnetic_order": "none"}, "notes_on_the_results": {"notes": ["By Löwdin's projections, Sn1's valence shell holds 1.47 s and 3.18 p electrons, of which the p orbital along the axis of Vzz holds 1.23 electrons, and the two across it 0.97 each on average; Sn2's valence shell holds 1.53 s and 3.36 p electrons, of which the p orbital along the axis of Vzz holds 0.96 electrons, and the two across it 1.20 each on average. These counts move charge from anions to cations, so they compare only between sites with like neighbours, and to about 0.03 electron. In our tests such counts followed large changes of a gradient, but not always those of about 10%. In a few test crystals an s electron was worth about +3.6 mm/s of shift, and a p electron −0.4."]}, "run_times": {"this_property": ["r²SCAN single point with electric field gradients, 2 runs (11 atoms): 16 s (392 k-points) and 19 s (784 k-points) on 16 vCPUs (AMD EPYC).", "r²SCAN single point (11 atoms, 392 k-points): 21 s on 16 vCPUs (AMD EPYC).", "Together these used 15 vCPU-minutes."]}}